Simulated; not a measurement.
{"formula": "GdPtSbO6", "space_group": "P312", "property": "band gap", "method": {"name": "HSE06, without phonons or spin–orbit coupling, but for the values that name the coupling", "program": "dft", "known_error": "We have no test on such crystals, and in our tests on nine compounds of Pd, Pt or Ir without moments, none an oxide, fluoride or chloride, HSE06 missed the measured gap by 0.3 eV on average, either way."}, "notes": ["The least direct gap is taken within one spin.", "HSE06's band edges were sought on its k-mesh, at points where the ground state's bands lie at or near their edges, and where its own levels pointed to a narrower gap. So a place that symmetry doesn't fix is usually taken from those bands, and is only rough.", "That is with the moments along c, and is only an estimate, since a magnet's band edges may be other states in the two methods.", "Coordinates of k are in the reciprocal axes of the conventional cell.", "The remaining notes are on the crystal's structure and ground state.", "r²SCAN can choose the wrong magnetic order, or give one to a crystal that really has none."], "caution": "The crystal's structure or ground state is in some doubt; see the notes after the results.", "structure": {"cell": {"a": 5.243, "c": 4.937}, "sites": [["Gd", "1a", 0, 0, 0], ["Pt", "1d", "1/3", "2/3", 0.5], ["Sb", "1f", "2/3", "1/3", 0.5], ["O", "6l", 0.3595, 0.0027, 0.2804]], "relaxed_in": "r²SCAN", "starting_structure": "a guess, made by putting other elements into another crystal's structure, and relaxing or resizing it with learned potentials"}, "values": {"band_gap_eV": 4.07, "gap_type": "indirect", "valence_top_at": "M", "conduction_bottom_at": "near k = (0.33, 0.33, 0.3)", "least_direct_gap_eV": 4.22, "least_direct_gap_at": "near k = (0.44, 0.12, 0.48)", "band_gap_with_spin_orbit_eV": 4.07}, "ground_state": {"method": "r²SCAN", "program": "dft", "energy_above_hull_meV_per_atom": 0, "band_gap_eV": 2.71, "band_gap_with_spin_orbit_eV": 2.7, "magnetic_order": "ferromagnetic", "kind_of_order_is_decided_in_this_method": false}, "notes_on_the_results": {"notes": ["Both edges belong to the majority spin.", "Spin–orbit coupling doesn't change the gap in r²SCAN on this structure, and so is taken not to change HSE06's.", "The remaining notes are on the crystal's structure and ground state.", "The magnetic order is undecided, since the lowest states are too close to rank with confidence.", "The gap depends on the order: in r²SCAN and on the same k-points, another state, with opposed spins and no net moment, has a gap that is 0.06 eV wider."]}, "run_times": {"this_property": ["HSE06 single point with band energies (9 atoms, 80 k-points, bands at 7 k-points, spin-polarised): 35 s on 16 vCPUs (AMD EPYC)."]}}